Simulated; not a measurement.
{"formula": "OsSbSe", "space_group": "P2_1/c", "property": "Mössbauer parameters", "of": {"nucleus": "121Sb"}, "method": {"name": "r²SCAN", "program": "dft", "known_error": "In our tests its isomer shifts missed 16 measured ones by 0.5 mm/s on average, and its quadrupole couplings missed 83 measured ones of various elements, three of them Sb's, by 10% in the median."}, "notes": ["The parameters are for atoms at rest. Velocities are for the γ ray of 37.13 keV. The coupling is eQVzz, for the ground level's tabulated quadrupole moment Q of −543 mb (Stone, IAEA, INDC(NDS)-0833, 2021).", "The isomer shift is against InSb, from the density at the nucleus by a straight line that is fitted to the measured shifts of 16 sites. In our tests that line put InSb itself at +0.47 mm/s, and not at zero. How well it ranks similar crystals hasn't been tested.", "Spin–orbit coupling is left out, which can move the gradients at and beside Os and Sb. In our tests it moved some heavy elements' by next to nothing, and Bi's in Bi₂Se₃ by over half.", "The remaining notes are on the crystal's structure and ground state.", "The gap in r²SCAN is typically 20 to 30% too narrow, by our tests.", "With spin–orbit coupling a gap in r²SCAN is usually too narrow, so it needn't be nearer the real one than the gap without."], "values": {"sites": {"Sb": {"isomer_shift_mm_per_s": 0.23, "quadrupole_coupling_mm_per_s": -16.87, "Vzz_1e21_V_per_m2": 38.5, "asymmetry": 0.17, "Vzz_axis": "towards a neighbouring Se"}}}, "structure": {"cell": {"a": 6.414, "b": 6.338, "c": 6.454, "beta": 112.8}, "sites": [["Os", "4e", 0.2131, 0.0053, 0.2001], ["Sb", "4e", 0.3553, 0.635, 0.121], ["Se", "4e", 0.1502, 0.1331, 0.8175]], "relaxed_in": "r²SCAN", "starting_structure": "a calculated one from the Materials Project"}, "ground_state": {"method": "r²SCAN", "program": "dft", "energy_above_hull_meV_per_atom": 0, "magnetic_order": "none"}, "notes_on_the_results": {"notes": ["By Löwdin's projections, Sb's valence shell holds 1.66 s and 3.18 p electrons, of which the p orbital along the axis of Vzz holds 0.84 electrons, and the two across it 1.17 each on average. These counts move charge from anions to cations, so they compare only between sites with like neighbours, and to about 0.03 electron. In our tests such counts followed large changes of a gradient, but not always those of about 10%. In a few test crystals an s electron was worth about −19 mm/s of shift, and a p electron +1."]}, "run_times": {"this_property": ["r²SCAN single point with electric field gradients (12 atoms, 180 k-points): 24 s on 4 vCPUs (AMD EPYC).", "r²SCAN single point (12 atoms, 180 k-points): 42 s on 4 vCPUs (AMD EPYC).", "Together these used 4.4 vCPU-minutes."]}}